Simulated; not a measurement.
{"material": "amorphous SiO₂ on InGaSb₂", "family": "amorphous insulators on silicon, germanium and other cubic channels", "design": {"channel": "InGaSb2", "host": "Si", "guest": null, "share": 0.2, "nitrogen": 0}, "what": "band alignment of amorphous SiO₂ and InGaSb₂(001), as the mean of 10 stacks", "method": "A stack is periodic, with two abrupt interfaces on InGaSb₂(001), and has no native oxide, interlayer, hydrogen or fixed charge. Both of the channel's faces end in Ga and In. The insulator has just enough extra anions to take the electrons of the faces' cut bonds. The channel is an unstrained, ordered cell of eight atoms, and not a random alloy. The insulator was melted and quenched between the faces by the learned potential PET-MAD, with every mass set to 25 u, under restraints that keep the channel whole, its back bonds free of anions, the anions apart and the film unpolarised. Then r²SCAN relaxed it for up to about eight steps at one k-point, with the channel's inner planes held, and lined up the two sides by the potentials at their atoms. The insulator's edges are medians over 6 cells of the glass alone, which PET-MAD quenched and r²SCAN relaxed. They are from PBE0 with 1/ε∞ of exact exchange, in one snapshot of PET-MAD's zero-point and 300 K vibrations. The channel's edges are HSE06's at r²SCAN's lattice, with the valence edge raised as spin–orbit coupling raises r²SCAN's. The code is our DFT code, but for the channel's lattice and spin–orbit shift and the glass's ε∞, which are VASP's. The optical permittivity is from r²SCAN in VASP.", "check_against_measurements": {"summary": "This method failed its check, against internal photoemission from one group on 12 channels and photoemission from seven groups on silicon. Between channels, a change in the insulator's conduction edge over the channel's valence edge was 0.68 eV off (root mean square), where 0.5 was allowed and predicting no change gives 0.70. A change of insulator was 0.69 eV off for electrons, against 0.64, and 0.87 for holes, against 0.92. Without silica, both were about twice as far off as predicting no change. Against internal photoemission, the conduction edges of insulators other than silica lay 0.5 eV too low on silicon, on average, and 0.5 eV too high on germanium. Barriers for holes were 0.7 eV too high on average, and Al₂O₃'s and HfO₂'s on silicon 0.9 to 2.3 eV too high. Nine of the alloy channels weren't compared, SiGe among them. The channel's gap, which the barrier for electrons subtracts, is unchecked, as are the density, the permittivity and the bonds.", "properties": {}}, "caveats": ["The potential feels no long-range field, and it sets where the ions near the interface end up, and so the interface's dipole. Melting eight pairs again in r²SCAN moved their mean barriers by up to 0.7 eV, and the standard errors leave that out.", "A stack has a gap if r²SCAN gives it over 0.3 eV at its one k-point. The others are averaged in, and the mean is unsound if they are the majority.", "By our own rule, a cell is partly crystallised if its cations' strongest Bragg peak is over half a perfect crystal's. Glassy ones have 0.15 to 0.4 of it, and some lie between.", "The hybrid's gaps of these glasses can miss those of real films by about 2 eV either way. Silica's is 9.9 eV against a measured 8.9 (Afanas'ev and Stesmans, 2000)."], "caution": "Some of these results are doubtful; see the notes after them.", "percent_of_stacks_with_a_gap": 80.0, "channel_gap_ev": 0.12, "values": {"electron_barrier_ev": 4.478, "hole_barrier_ev": 5.232, "insulator_gap_ev": 9.83, "density_g_cm3": 2.308, "optical_permittivity": 2.179}, "standard_errors_of_sampling": {"electron_barrier_ev": 0.211, "hole_barrier_ev": 0.196, "insulator_gap_ev": 0.192, "density_g_cm3": 0.033, "optical_permittivity": 0.02}, "standard_deviation_between_stacks_ev": 0.51, "with_the_glass_edges_from": {"r2scan": {"electron_barrier_ev": 3.275, "hole_barrier_ev": 2.744}, "hse06": {"electron_barrier_ev": 3.505, "hole_barrier_ev": 3.634}, "dielectric_dependent_pbe0_at_rest": {"electron_barrier_ev": 4.596, "hole_barrier_ev": 5.489}}, "partly_crystallised_but_counted_with_the_rest": {"stacks": "0 of 10", "cells_of_the_glass": "0 of 6"}, "definitions": "The barrier for holes is the channel's valence edge less the insulator's, and that for electrons is the insulator's conduction edge less the channel's. By our own rule, the glass's valence edge passes over one filled level for every 20 anions, which in oxides usually puts it 0.2 to 0.7 eV under the highest, and with nitrogen can put it further. Its conduction edge passes over up to as many empty levels that are spread over fewer than ten atoms.", "notes_on_the_results": {"caveats": ["The channel has next to no gap in this calculation, and any that the real one has would lower the barrier for electrons."]}, "run_times": ["r²SCAN and HSE06 on the channel's crystal in our DFT code (8 atoms): 296 s on 16 vCPUs (Intel Xeon).", "melt, quench and vibrations of the glass with PET-MAD, 6 runs (117 atoms): 2,438 to 2,602 s each on 4 vCPUs (AMD EPYC).", "r²SCAN relaxation of the glass in our DFT code, 6 runs (117 atoms): 114 to 294 s each on 16 vCPUs (AMD EPYC, Intel Xeon).", "levels of the glass in our DFT code, once with HSE06 and twice with dielectric-dependent PBE0, 6 runs (117 atoms): 205 to 374 s each on 16 vCPUs (AMD EPYC, Intel Xeon).", "melt and quench of the insulator on the channel with PET-MAD, 10 runs (289 atoms): 1,551 to 2,124 s each on 16 vCPUs (AMD EPYC).", "r²SCAN relaxation of the stack in our DFT code, 10 runs (289 atoms): 316 to 804 s each on 16 vCPUs (AMD EPYC, Intel Xeon)."]}